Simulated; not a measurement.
{"formula": "Y2Co2Ga", "space_group": "Immm", "property": "optical response and colour of a metal", "method": {"name": "r²SCAN", "program": "dft", "known_error": "In our tests on 21 metals, its reflectance near 633 nm missed the measured one by 4 percentage points in the median, but by 19 to 28 in copper, TiN and AuAl₂, and in an earlier test by 38 in VN."}, "notes": ["The spectrum is that of independent particles, without local fields or spin–orbit coupling. The free electrons' damping isn't calculated, but taken as 0.1 eV. The transitions between bands are smeared by 0.1 eV, and their lifetimes, which would smooth peaks and dips, are left out.", "A reflectance is a flat surface's at normal incidence, and the colour is that of its mirror reflection in daylight. They and ε are means over polarisations. The film is free-standing and has that mean ε, and the sunlight is AM1.5G. The sphere is far smaller than the wavelength, and a value for a range is a mean over photon energy.", "These are the figures of the magnetic order that is given, and can change much with that order. The plasma energy and colour can be far off if the moments are false.", "The lowest plasmon is taken as the first energy at which ε₁ rises through zero with an ε₂ under 2, or under 5 if that zero is sharp. The strongest peak of energy loss can lie far higher. Over 8 eV ε₁ often grazes zero, so the plasmon can be many eV wide, and another zero could have counted. Its energy hasn't been tested against measurement.", "The remaining notes are on the crystal's structure and ground state.", "r²SCAN puts the magnetic metals Cr, Fe and Co too low in energy beside many of their compounds, so one that has been made can seem unstable, most of all where that element is among its competing phases.", "r²SCAN can give a metal moments that are too large, or that the real one lacks, and can choose the wrong order."], "structure": {"cell": {"a": 4.281, "b": 5.018, "c": 8.775}, "sites": [["Y", "4i", 0, 0, 0.3071], ["Co", "4g", 0, 0.2631, 0], ["Ga", "2b", 0, 0.5, 0.5]], "relaxed_in": "r²SCAN", "starting_structure": "a calculated one from the Materials Project"}, "values": {"unscreened_plasma_energy_of_free_electrons_eV": 3.3, "least_unscreened_plasma_energy_over_polarisations_eV": 2.61, "polarisation_of_plasmon_and_onset": "along a", "lowest_plasmon_eV": 13.59, "interband_onset_eV": null, "reflectance_percent": {"450 nm": 50, "550 nm": 52, "633 nm": 54, "650 nm": 54}, "permittivity_at_633_nm": {"ε1": -0.03, "ε2": 20}, "interband_ε2": {"0.5 eV": 36, "0.75 eV": 25, "1 eV": 25, "1.25 eV": 28, "1.5 eV": 25, "2 eV": 20, "3 eV": 13, "5 eV": 6.9}, "plasmonic_quality_−ε1/ε2_at_633_nm": 0.0, "colour_CIELAB": {"L*": 77, "a*": 2, "b*": 2, "C*": 2}, "sunlight_absorbed_by_an_opaque_piece_percent": 45, "daylight_through_a_10_nm_film_percent": 26, "width_of_hyperbolic_range_eV": 0.0, "absorption_of_a_small_sphere_in_water_um2_per_um3": {"400 to 700 nm": 17, "700 to 1350 nm": 4.9}, "mean_interband_ε2_from_800_to_2500_nm": 27}, "ground_state": {"method": "r²SCAN", "program": "dft", "energy_above_hull_meV_per_atom": 70, "magnetic_order": "ferromagnetic"}, "notes_on_the_results": {"notes": ["The free electrons' plasma energy is 3.30 eV (4.3 along a, 2.7 along b and 2.6 along c). The plasmon is given for light polarised along a, where the crystal conducts best. That polarisation's ε₁ first rises through zero at 3.15 eV, but with an ε₂ of 7.5 that is too damped to count as a plasmon. The lowest zero that is sharp, or has little loss, is the plasmon at 13.59 eV.", "For light polarised along a, the ε₂ of the transitions between bands is already over 1 at 0.3 eV, the lowest energy that is looked at, so no onset is given. A clear window, in which it stays under 1 just above the plasmon, is looked for only where the plasmon lies under 5 eV.", "At 633 nm, by axis, ε is −3.8 + 19i along a, 2.2 + 24i along b and 1.5 + 17i along c. Depending on the polarisation, it reflects 57% along a, 55% along b and 49% along c, a contrast of 8 points.", "The absorption of a small sphere of it in water has no strong, clear peak between 0.5 and 5 eV, but rises to 76 μm² per μm³ by 5 eV. The sphere's plasmon needs ε₁ near −3.5 and a small ε₂.", "From 0.50 eV to 2.66 eV, ε₁ is negative for one polarisation and positive for another, and that is the widest of several such stretches. But to count as hyperbolic it has to be larger in size than ε₂ in both, and no such range is 0.05 eV wide. Within that stretch it comes nearest at 0.75 eV, where ε is −20 + 34i along a, 12 + 29i along b and 12 + 20i along c."]}, "run_times": {"this_property": ["r²SCAN single point with independent-particle optics (5 atoms, 960 k-points, 240-point k-mesh for the optics, 85 bands, k·p interpolation between the k-points, spin-polarised): 3.6 min on 4 vCPUs (Intel Xeon)."]}}